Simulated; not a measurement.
{"formula": "FeNiPd", "space_group": "I4mm", "property": "optical response and colour of a metal", "method": {"name": "r²SCAN", "program": "dft", "known_error": "In our tests on 21 metals, its reflectance near 633 nm missed the measured one by 4 percentage points in the median, but by 19 to 28 in copper, TiN and AuAl₂, and in an earlier test by 38 in VN."}, "notes": ["The spectrum is that of independent particles, without local fields or spin–orbit coupling. The free electrons' damping isn't calculated, but taken as 0.1 eV. The transitions between bands are smeared by 0.1 eV, and their lifetimes, which would smooth peaks and dips, are left out.", "A reflectance is a flat surface's at normal incidence, and the colour is that of its mirror reflection in daylight. They and ε are means over polarisations. The film is free-standing and has that mean ε, and the sunlight is AM1.5G. The sphere is far smaller than the wavelength, and a value for a range is a mean over photon energy.", "These are the figures of the magnetic order that is given, and can change much with that order. The plasma energy and colour can be far off if the moments are false.", "The lowest plasmon is taken as the first energy at which ε₁ rises through zero with an ε₂ under 2, or under 5 if that zero is sharp.", "The remaining notes are on the crystal's structure and ground state.", "r²SCAN puts the magnetic metals Cr, Fe and Co too low in energy beside many of their compounds, so one that has been made can seem unstable, most of all where that element is among its competing phases.", "r²SCAN can give a metal moments that are too large, or that the real one lacks, and can choose the wrong order."], "values": {"unscreened_plasma_energy_of_free_electrons_eV": 6.54, "least_unscreened_plasma_energy_over_polarisations_eV": 5.68, "polarisation_of_plasmon_and_onset": "across c", "lowest_plasmon_eV": null, "interband_onset_eV": null, "reflectance_percent": {"450 nm": 62, "550 nm": 64, "633 nm": 66, "650 nm": 66}, "permittivity_at_633_nm": {"ε1": -10, "ε2": 24}, "interband_ε2": {"0.5 eV": 37, "0.75 eV": 36, "1 eV": 41, "1.25 eV": 40, "1.5 eV": 30, "2 eV": 23, "3 eV": 12, "5 eV": 5.4}, "plasmonic_quality_−ε1/ε2_at_633_nm": 0.44, "colour_CIELAB": {"L*": 84, "a*": 0, "b*": 2, "C*": 2}, "sunlight_absorbed_by_an_opaque_piece_percent": 31, "daylight_through_a_10_nm_film_percent": 20, "width_of_hyperbolic_range_eV": 0.0, "absorption_of_a_small_sphere_in_water_um2_per_um3": {"400 to 700 nm": 15, "700 to 1350 nm": 3.7}, "mean_interband_ε2_from_800_to_2500_nm": 37}, "structure": {"cell": {"a": 2.657, "c": 10.713}, "sites": [["Fe", "2a", 0, 0, 0], ["Ni", "2a", 0, 0, 0.3495], ["Pd", "2a", 0, 0, 0.6755]], "relaxed_in": "r²SCAN", "starting_structure": "a calculated one from the Alexandria database"}, "ground_state": {"method": "r²SCAN", "program": "dft", "energy_above_hull_meV_per_atom": 70, "magnetic_order": "ferromagnetic"}, "notes_on_the_results": {"notes": ["The free electrons' plasma energy is 6.54 eV (6.9 across c and 5.7 along c). The plasmon is given for light polarised across c, where the crystal conducts best. That polarisation's ε₁ first rises through zero at 8.98 eV, but with an ε₂ of 2.2 that is too damped to count as a plasmon. With such a loss a zero counts only if its width is under a fifth of its energy, and this one's width is 7.18 eV. That polarisation has no plasmon up to 24 eV.", "For light polarised across c, the ε₂ of the transitions between bands is already over 1 at 0.3 eV, the lowest energy that is looked at, so no onset is given.", "The absorption of a small sphere of it in water has no strong, clear peak between 0.5 and 5 eV, but rises to 97 μm² per μm³ by 5 eV. The sphere's plasmon needs ε₁ near −3.5 and a small ε₂.", "From 0.92 eV to 1.15 eV, ε₁ is negative for one polarisation and positive for another. But to count as hyperbolic it has to be larger in size than ε₂ in both, and no such range is 0.05 eV wide. Within that stretch it comes nearest at 1.04 eV, where ε is −32 + 41i across c and 3.8 + 50i along c."]}, "run_times": {"this_property": ["r²SCAN single point with independent-particle optics (3 atoms, 6,561 k-points, 58 bands, k·p interpolation between the k-points, spin-polarised): 5.9 min on 4 vCPUs (Intel Xeon)."]}}